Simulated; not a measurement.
{"step": "Ir(acac)(CO)2* → Ir(CO)2* + acac*", "covered_by": "CH3*, 12 in the cell, or 6.6 a nm²", "abbreviations": {"acac": "acetylacetonate, C5H7O2"}, "face": "Ir(211)", "about": "Part of a network of reactions for the thermal atomic layer deposition of Ir on itself. The slab was cut from the crystal at rev-vdW-DF2's lattice (a = 3.859 Å), and is 8.5 Å thick, with its lowest 50% of atoms held. It has (111) terraces three atoms wide, between (100) steps. In rev-vdW-DF2's tests of this slab with Cl, CO and an adatom, a finer k-mesh than the energies' moved an energy of adsorption by up to 0.008 eV (0.4%), a wider cell (where the site was the same) by 0.009 eV (0.5%), and more held layers by 0.02 eV (1.2%), where the percentages are of those energies' mean size.", "method": "Plane-wave PAW DFT in our DFT code. rev-vdW-DF2 made the structures and vibrations, from starts that learned potentials proposed, and r²SCAN+rVV10, optB88-vdW and RPBE are single points on those structures. optB88-vdW is close kin to rev-vdW-DF2, so their agreement shows little. RPBE has no dispersion, so it binds large fragments too weakly, to the slab and to each other. A star marks what is adsorbed. Energies are electronic, with no zero-point energy unless they say so. PET-MAD ran with D3 dispersion. The slab is Ir120, with its lowest 60 atoms held, in a cell of 1.82 nm² by 27.5 Å, with a dipole correction. Its k-mesh is 2×2 shifted for structures and 2×2 shifted for energies, which are extrapolated from a Gaussian smearing of 0.2 eV. Each energy had a search for lower electronic states. rev-vdW-DF2's also tested for a magnet, and the other methods have spin only where it found one. In a bond or a structure the slab's atoms are marked (s) and the layer's (l), and z is from the slab's highest atom under the layer alone. Atoms count as bonded within 1.22 times the sum of their covalent radii plus 0.1 Å, and hollows of different stacking aren't told apart. Wavenumbers are with the slab held still, so by the reduced mass the stretch of a bond to one of its atoms is too low, by up to about half where that atom is much the lighter. The layer is held still too, so the stretch of a heavy atom's bond to one of its light atoms can be several times too low. The layer's copies are spectators, and whatever the equation names is added to them. Every structure has that same count, which stay whole on the slab but are arranged anew, and its energy is taken against the layer alone, as its own search arranged it, which needn't be the lowest way. What is added can squeeze the spectators into the rest of a small cell, which can cost more than on a wide face at this coverage. Only a metal atom that is added, bare or in a complex, may bond to spectators, and not if one of its ligands is their like. Any other bond to one counts as another species, and so as another step. Whether such a layer would form, or last at a process's temperature, isn't tested here. Each reactant and product is at its lowest found, in a cell of its own with the whole layer. But Ir(acac)(CO)2* was sought by landing the free molecule, so a lower form may lie behind a barrier. A path may pass through such a form, and the values still count from the given one.", "the_layer_alone_in_rev-vdW-DF2": {"copies_by_their_bonds": {"C to 1 Ir": 10, "C to 2 Ir; H to 1 Ir": 2}}, "search": "The learned potential PET-MAD began 32 scans, tried tops in 64 further arrangements of the spectators, and refined the lowest. DFT tried 2 of its lowest paths, and a lower one may exist. Moves between sites, of the spectators too, are taken to be faster than the step.", "known_errors": ["Against 15 barriers of small molecules on Ru, Rh, Ir and NiAl, derived from measurements (three are those of functionals that match molecular beams, one of them RPBE), the mean absolute error was 0.41 eV (46% of the mean size) in rev-vdW-DF2, 0.50 (55%) in r²SCAN+rVV10, 0.35 (39%) in optB88-vdW and 0.16 (18%) in RPBE. On average rev-vdW-DF2 put the 7 from the gas 0.56 eV (77%) too low, the 5 splittings on the surface 0.29 eV (31%) too low and the 3 recombinations 0.28 eV (22%) too high. In rev-vdW-DF2, 29 differences between them of over 0.2 eV (0.87 on average) were 58% off, and 86% had the right sign. So rev-vdW-DF2 missed our pass mark (0.2 eV and 25%, with differences under 50% off and 85% right in sign). RPBE met it. Trends between faces are barely tested. No measured case had a halogen, a precursor or a large ligand, or was on Mo or a silicide.", "In all 26 whole reactions that were checked against tabulated enthalpies (of metal halides, carbonyls and RuO₄), all four methods put the way from the gaseous precursor to the film too far uphill, by a mean 1.6 to 1.9 eV a molecule (47% to 57% of the mean size). Their spread doesn't show this error, and how it's shared among the steps is unknown.", "That check is of clean faces. Among spectators only two values were checked, water's binding among O on Ru and CO's barrier to burning among O on Rh (with 0.44 of a layer, against the measured 0.5), and the mean absolute error was 0.18 eV (20% of the mean size) in rev-vdW-DF2, 0.33 (37%) in r²SCAN+rVV10, 0.18 (21%) in optB88-vdW and 0.27 (30%) in RPBE. These are too few for a pass.", "A lower arrangement may exist. A fragment that is no step's reactant has seldom had such a start.", "Of 161 random states and tops on covered faces, a search twice as long from another seed found one lower by over 0.1 eV for 29 (18%), by 1.12 eV at most, and only a higher one for 25. It found one for 1 of the 2 that had none.", "In 14 random cases with no spin in the narrower cells, VASP's r²SCAN+rVV10 gave the saddles' heights over their two ends within 0.008 eV of this program's on average (1.0% of their mean size), and 0.04 eV at worst."], "outcome": "The top is a saddle that was converged on DFT's forces, with a negative curvature along its mode. DFT relaxations from its two sides gave the structures before and after it. Those could stop at 0.05 eV/Å, so either may be a shelf and no true minimum.", "top_above_the_reactants_eV": {"covered": {"rev-vdW-DF2": 0.22, "r²SCAN+rVV10": 0.32, "optB88-vdW": 0.16}, "clean": {"rev-vdW-DF2": 0.06, "r²SCAN+rVV10": 0.1, "optB88-vdW": 0.04, "RPBE": -0.08}}, "top_above_the_free_molecule_eV": {"covered": {"rev-vdW-DF2": -1.26, "r²SCAN+rVV10": -1.87, "optB88-vdW": -1.3, "RPBE": 2.44, "range": "4.31 eV, 251% of their mean size (0.61 eV without RPBE)", "signs": "differ, but only by RPBE's"}, "clean": {"rev-vdW-DF2": -4.3, "r²SCAN+rVV10": -4.99, "optB88-vdW": -4.21, "RPBE": -2.05}}, "rise_of_the_top_from_the_clean_face_eV": {"rev-vdW-DF2": 3.04, "r²SCAN+rVV10": 3.12, "optB88-vdW": 2.9, "RPBE": 4.49, "range": "1.59 eV, 47% of their mean size (0.22 eV without RPBE)", "signs": "agree"}, "entrance": "PET-MAD pressed the molecule through the layer onto the slab and lifted it off in several ways, and DFT relaxed only the highest point of the lowest one or two, with the height of its centre held and springs that keep its bonds from stretching far, which can raise it. A point whose layer then moved by over 0.8 Å is passed over, so the easiest way in may be lower. It lay 5.4 Å from the slab, and at -0.17 eV against the free molecule in rev-vdW-DF2. So no clear barrier over the gas was seen, but the potential may hide one further in.", "rates": {"about": "By transition-state theory, at kT/h over the highest in free energy of the top and the two sides, with no tunnelling, diffusion or count of equivalent paths. Where two fragments meet, a constant is per site, and is to be multiplied by both coverages. The adsorbate's atoms vibrate harmonically on a rigid slab, with imaginary modes and those under 50 cm⁻¹ raised to that, which understates the entropy of what is loosely bound. They leave out the layer's own vibrations and the entropy of its arrangements. The products apart have no energy here, so no rise to them is counted.", "°C": [200, 300, 400], "forward": {"rev-vdW-DF2_zero_point_change_to_the_top_eV": -0.02, "rev-vdW-DF2_prefactor_over_the_top_at_300_°C_per_s": "2.2e+13", "log10_rate_constant_per_s": {"rev-vdW-DF2": [11.2, 11.6, 11.9], "r²SCAN+rVV10": [10.1, 10.7, 11.1], "optB88-vdW": [11.8, 12.1, 12.4], "RPBE": [13.0, 13.1, 13.1], "range": [2.9, 2.4, 2.0], "range_without_RPBE": [1.7, 1.4, 1.3]}}, "from_the_gas": {"about": "Of an ideal gas that is trapped at every collision, and then either leaves or takes this step, on 15 sites a nm². It assumes a free way to where the path begins, which may be a ready hole in the layer, so the real chance may be orders of magnitude lower.", "collisions_per_site_and_s_at_10_Pa": [4300.0, 3900.0, 3600.0], "log10_chance_per_collision_if_the_way_in_is_free": {"rev-vdW-DF2": [0.0, 0.0, 0.0], "r²SCAN+rVV10": [0.0, 0.0, 0.0], "optB88-vdW": [0.0, 0.0, 0.0], "RPBE": [-33.1, -28.4, -25.1], "range": [33.1, 28.4, 25.1], "range_without_RPBE": [0.0, 0.0, 0.0]}}}, "in_rev-vdW-DF2": {"apart": {"Ir(acac)(CO)2*": "Ir to 4 Ir; C to 1 Ir (×3); O to 1 Ir (×2)"}, "along_the_path": {"before": {"eV_against_the_top_on_the_structures_mesh": -0.21, "parting_Ir1–O15_Å": 2.14, "bonded": "Ir to 4 Ir; C to 1 Ir (×3); O to 1 Ir (×2)"}, "top": {"eV_against_the_top_on_the_structures_mesh": 0.0, "parting_Ir1–O15_Å": 2.54, "bonded": "Ir to 5 Ir; O to 1 Ir; C to 1 Ir (×2)"}, "after": {"eV_against_the_top_on_the_structures_mesh": -0.34, "parting_Ir1–O15_Å": 3.68, "bonded": "Ir to 5 Ir; O to 1 Ir; C to 1 Ir (×2)"}}, "at_the_top": {"bonds_to_the_slab_Å": {"Ir1–Ir(s)": [2.65, 2.74, 2.74, 2.76, 2.89], "O7–Ir(s)": [2.06], "C8–Ir(s)": [2.22], "C16–Ir(s)": [1.99]}, "own_bonds_Å": {"C2–C6": 1.5, "C6–O7": 1.28, "C6–C8": 1.45, "C8–C10": 1.47, "C10–C11": 1.5, "C10–O15": 1.25, "Ir1–C16": 2.06, "C16–O17": 1.19, "Ir1–C18": 1.85, "C18–O19": 1.16}, "bader_charge_e": -0.44, "bader_charges_e": {"Ir1": 0.36, "C2": 0.01, "C6": 0.77, "O7": -1.07, "C8": -0.14, "C10": 0.87, "C11": -0.01, "O15": -1.1, "C16": 0.79, "O17": -1.09, "C18": 0.98, "O19": -1.1}, "work_function_eV": {"the_layer_alone": 4.72, "with_it": 4.76}, "wavenumbers_cm-1": "83i 61 68 83 88 94 97 111 113 116 122 132 137 162 240 249 273 288 329 389 420 422 429 466 489 511 533 537 561 632 858 891 951 974 987 995 1003 1170 1197 1322 1334 1351 1395 1406 1416 1426 1443 1533 1763 1974 2926 2932 2995 3011 3053 3058 3103", "to_the_nearest_spectators_Å": ["H12–H(l) 2.17", "O7–H(l) 2.17", "H9–C(l) 2.34"], "structure_Å": "Ir1 0.00 0.00 0.90; C2 6.15 1.56 3.32; H3 7.09 1.08 3.01; H4 6.29 2.65 3.39; H5 5.90 1.19 4.33; C6 5.03 1.19 2.41; O7 5.02 -0.01 1.96; C8 3.95 2.13 2.18; H9 4.13 3.08 2.67; C10 2.55 1.70 2.31; C11 1.53 2.69 2.80; H12 1.97 3.62 3.18; H13 0.84 2.93 1.96; H14 0.92 2.22 3.58; O15 2.20 0.53 2.06; C16 -1.56 1.00 1.80; O17 -1.78 1.25 2.94; C18 0.14 -0.96 2.48; O19 0.21 -1.44 3.53; Ir(s) 0.42 -1.26 -1.50; Ir(s) -0.13 1.47 -1.44; Ir(s) 2.28 0.54 -0.80; Ir(s) -1.82 -1.66 -0.09; Ir(s) -2.37 1.05 -0.01; Ir(s) 4.72 -0.30 -0.05; Ir(s) 4.15 2.36 -0.02; H(l) 1.33 5.22 1.87; H(l) 6.36 -1.71 2.07; C(l) 4.40 5.28 1.89"}}, "notes": ["Where a top lies below the reactants or the products, the barrier is only the rise to the higher of those.", "In RPBE the reactant lies above the free molecule at this structure, so barriers and rates from that state mean little there."], "run_times": ["a search for a fragment's layers with the learned potential PET-MAD (240 atoms): 7,688 s on 16 vCPUs (Intel Xeon).", "anneals by molecular dynamics, and relaxations with a learned potential, and not DFT (168 atoms): 104 s on one shared H100.", "relaxations with a learned potential, and not DFT (168 atoms): 2 s on one shared H100.", "rev-vdW-DF2 relaxation of a slab in our DFT code, 4 runs (168 atoms): 283 to 827 s each on 16 vCPUs (AMD EPYC, Intel Xeon).", "rev-vdW-DF2 single point on a slab in our DFT code, with a search for lower electronic states, 4 runs (168 to 187 atoms): 118 to 806 s each on 16 vCPUs (AMD EPYC, Intel Xeon).", "a search for a fragment's poses with the learned potential PET-MAD (139 atoms): 2,344 s on 16 vCPUs (Intel Xeon).", "a search for a step's saddles with the learned potential PET-MAD, 2 runs (139 to 187 atoms): 1,963 to 2,123 s each on 16 vCPUs (AMD EPYC).", "a search for a fragment's poses among spectators with the learned potential PET-MAD (187 atoms): 3,305 s on 16 vCPUs (Intel Xeon).", "rev-vdW-DF2 search for a saddle and its ends in our DFT code, with the learned potential PET-MAD choosing the steps (187 atoms): 5,885 s on 16 vCPUs (Intel Xeon).", "r²SCAN+rVV10 single point on a slab in our DFT code, with a search for lower electronic states, 2 runs (168 to 187 atoms): 349 to 385 s each on 16 vCPUs (AMD EPYC).", "optB88-vdW single point on a slab in our DFT code, with a search for lower electronic states, 2 runs (168 to 187 atoms): 99 to 113 s each on 16 vCPUs (AMD EPYC, Intel Xeon).", "RPBE single point on a slab in our DFT code, with a search for lower electronic states, 2 runs (168 to 187 atoms): 97 to 126 s each on 16 vCPUs (Intel Xeon).", "rev-vdW-DF2 force constants of an adsorbate by finite differences in our DFT code, 4 runs (187 atoms): 1,700 to 3,233 s each on 16 vCPUs (Intel Xeon)."]}